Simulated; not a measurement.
{"formula": "CdInSbTe", "space_group": "R3m", "property": "point defect", "of": {"defect": "Sb on Te's site"}, "method": {"name": "r²SCAN+rVV10 supercell at one k-point, searched from several starting structures in PBEsol, corrected for its size, and set against HSE06's band edges", "program": "VASP 6.6.1, with our DFT code for the band edges and the permittivity, and pydefect 0.10.1 for the correction", "known_error": "This sort of defect wasn't checked systematically, but donors' levels deeper than 0.1 eV were 0.4 eV from measured ones on average, and anion vacancies' 0.6 eV; formation energies were 0.5 eV off for Schottky and Frenkel pairs, nearly all in halides, and a like calculation of neutral oxygen vacancies was 0.8 eV off."}, "notes": ["Charges from +1 to −1 were calculated, in a supercell of 48 atoms whose images lie 12.2 Å apart. There, at one mean-value k-point, away from Γ, VASP relaxed ten defect structures with PBEsol, and then, with r²SCAN+rVV10, the best at each charge that the defect held. A relaxation stops, often at its first step in the second functional, once it is predicted to gain under 4 meV more in the first or 8 meV in the second, and that gain is counted. One that runs out of steps may have up to 50 meV left. The size correction (after Kumagai and Oba) uses a static permittivity of 13.3 to 13.8 by axis. Across a direct gap of only 0.54 eV that permittivity may be too large, and so the correction too small.", "Only the nearest neighbours are listed, so longer bonds may be left out.", "The remaining notes are on the crystal's structure and ground state.", "The ground state's two gaps alone don't show whether spin–orbit coupling has inverted the bands.", "Without spin–orbit coupling, a narrow gap in r²SCAN+rVV10 of a compound of Sb, Te, Hg or Tl can be too wide as well as too narrow.", "With spin–orbit coupling a gap in r²SCAN+rVV10 is usually too narrow, unless the bands are inverted, so it needn't be nearer the real one than the gap without."], "caution": "Some of these results are doubtful; see the notes after them.", "values": {"host_band_gap_eV": 0.81, "stable_charges": [0, -1], "transition_levels": [{"charges": "0/-1", "above_valence_band_eV": 0.03, "below_conduction_band_eV": 0.78, "kind": "shallow acceptor"}], "formation_energy_with_fermi_level_at_valence_band_top_eV": {"0": 0.62, "-1": 0.66}, "formation_energy_with_fermi_level_in_mid_gap_eV": 0.25, "growth_for_these_energies": {"favours_the_defect": "most", "chemical_potentials_from_elements_at_0_K_eV": {"Sb": 0.0, "Te": -0.87}, "in_equilibrium_with": ["the phases into which the crystal would decompose, in its place", "solid CdTe from the Materials Project", "solid CdSb from the Materials Project"]}, "opposite_growth": {"chemical_potentials_from_elements_at_0_K_eV": {"Sb": -0.05, "Te": -0.53}, "in_equilibrium_with": ["the phases into which the crystal would decompose, in its place", "solid InSb from the Materials Project", "solid InTe (structure by analogy)"], "adds_to_formation_energy_eV": 0.4}}, "structure": {"cell": {"a": 4.605, "c": 22.666}, "sites": [["Cd", "3a", 0, 0, 0], ["In", "3a", 0, 0, 0.4961], ["Sb", "3a", 0, 0, 0.123], ["Te", "3a", 0, 0, 0.6217]], "relaxed_in": "r²SCAN+rVV10", "starting_structure": "a calculated one, made by putting other elements into a structure from the Materials Project or the Crystallography Open Database and relaxing it with the learned potential PET-OMat"}, "ground_state": {"method": "r²SCAN+rVV10", "program": "our DFT code", "energy_above_hull_meV_per_atom": 17, "magnetic_order": "none"}, "notes_on_the_results": {"notes": ["Aligned by the mean electrostatic potential, HSE06's valence-band top lies 0.15 eV below r²SCAN+rVV10's, and its conduction-band bottom 0.15 eV above r²SCAN+rVV10's, whose gap is 0.51 eV with the supercell's settings. These values leave out spin–orbit coupling, which narrows the ground state's gap by 0.23 eV. Unless it is said below, a deep level stays put while those edges move, so its depth changes by that edge's shift.", "The level (0/−1) is shallow: no deeper state of its hole was found by a search that began in PBEsol, and a hydrogen-like model with a calculated band mass of 0.44 free-electron masses binds it by roughly 0.032 eV.", "At a charge of −1, it has 3 Cd at 2.75 Å and 1 In at 2.76 Å, where Te had 3 Cd at 2.85 Å and 1 In at 2.85 Å.", "These energies put the crystal 17 meV per atom above its competing phases of other formulas, which is within the functional's error, so it is taken as level with them, which narrows the chemical potentials' range or fixes them.", "With the Fermi level at the valence-band top, the formation energy is 1.49 eV at a charge of +1. By these runs that charge is never stable, and in a larger cell the defect may not keep it.", "With the Fermi level less than 0.16 eV below the conduction-band bottom its energy is below zero, so it would form until it had pushed the Fermi level back."]}, "run_times": {"this_property": ["Our DFT code, r²SCAN single point, 2 runs (4 atoms): 4 s (64 k-points) and 8 s (256 k-points) on 4 vCPUs (Intel Xeon 6975P-C).", "Our DFT code, r²SCAN single point with band energies, 3 runs (4 atoms, 196 k-points): from 5 s (bands at 3 k-points) to 24 s (bands at 98 k-points) on 4 vCPUs, summing to 34 s.", "Our DFT code, HSE06 single point (4 atoms, 108 k-points): 27 s on 16 vCPUs (AMD EPYC).", "Our DFT code, r²SCAN DFPT Γ-point phonons, permittivity and Born charges with their ground state (4 atoms, 256 k-points, further k-points of its own for the field's response): 2.1 min on 4 vCPUs (Intel Xeon 6975P-C).", "pydefect, finite-size charge corrections, 9 runs: 2 to 3 s each on 4 vCPUs (AMD EPYC), summing to 20 s.", "Its runs, timed or not, include those on the perfect crystal, and any on an element, but not those behind its hull of competing phases."]}}